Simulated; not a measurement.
{"formula": "Nb2Co12P7", "space_group": "P-6", "property": "magnetic ground state among collinear orders", "method": {"name": "r²SCAN", "program": "dft", "known_error": "On metals of V to Ni other than oxides and halides in our tests, it told rightly whether a magnet has a net moment or is an antiferromagnet in 82 of 96, made strong magnets' net moments 14% too large on average, and gave moments to 13 of 22 that have no magnetic order. Its competing phases and elements may have used one too. Put on one zero, their energies agreed within 0.13 meV per atom in nine of ten, but about one magnetic run in fifty ended in another state."}, "notes": ["The moments are spins alone, and a site's is that within a sphere whose radius is about 0.4 of its atom's shortest bond.", "A label such as Nb1 counts that element's sites, in the structure's order.", "The polarisation is averaged over about 0.1 eV.", "Moments that are too large can reverse the polarisation's sign, as they do in iron.", "In our tests r²SCAN made most magnetic metals' net moments too large, a few by over half. A weak moment can be several times too large, and even a large one may not be real."], "caution": "Some of these results are doubtful; see the notes after them.", "structure": {"cell": {"a": 8.804, "c": 3.498}, "sites": [["Nb", "1a", 0, 0, 0], ["Nb", "1d", "1/3", "2/3", 0.5], ["Co", "3j", 0.1013, 0.3981, 0], ["Co", "3j", 0.3895, 0.2132, 0], ["Co", "3k", 0.0541, 0.7721, 0.5], ["Co", "3k", 0.5366, 0.1047, 0.5], ["P", "1e", "2/3", "1/3", 0], ["P", "3j", 0.081, 0.6296, 0], ["P", "3k", 0.2561, 0.0437, 0.5]], "relaxed_in": "r²SCAN", "starting_structure": "a calculated one from the Materials Project"}, "values": {"magnetic_order": "ferromagnetic", "kind_of_order_is_decided_in_this_method": true, "net_moment_μB_per_formula_unit": 9.79, "magnetisation_T": 0.49, "site_moments_μB": {"Nb1": 0.4, "Nb2": 0.35, "Co1": 0.76, "Co2": 0.51, "Co3": 0.73, "Co4": 1.26}, "spin_polarisation_at_fermi_level_percent": 3, "list_of_orders": [{"order": "parallel spins", "energy_meV_per_magnetic_atom": 0}, {"order": "spins opposed in 2/3 of the Co1–Co3 pairs at 2.55 Å, none of the Co3–Co4 pairs at 2.60 Å and none of the Co2–Co4 pairs at 2.63 Å", "energy_meV_per_magnetic_atom": 32}, {"order": "spins opposed in 1/3 of the Co1–Co3 pairs at 2.55 Å, 1/3 of the Co3–Co4 pairs at 2.60 Å and none of the Co2–Co4 pairs at 2.63 Å (0.2 to 1.5 μB on only 5/6 of the Co)", "energy_meV_per_magnetic_atom": 37}]}, "ground_state": {"method": "r²SCAN", "program": "dft", "energy_above_hull_meV_per_atom": 0}, "notes_on_the_results": {"notes": ["By their coarse meshes of k-points, the list's energies can be several meV off.", "This is the lowest state found from 18 collinear starts. The list's distances and energies, per Co, are from rougher runs with fewer k-points, on the structure relaxed from parallel spins. With the two compared states relaxed and with the full k-points, the best other state lies 30 meV per Co higher. The list leaves out further states, from +37 up.", "It isn't a half-metal: the minority spin has a gap of 0.14 eV, but the Fermi level lies 0.11 eV below it."]}}